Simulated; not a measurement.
{"formula": "KLa2OsO6", "space_group": "P2_1/c", "property": "Mössbauer parameters", "of": {"nucleus": "189Os"}, "method": {"name": "r²SCAN", "program": "dft", "known_error": "These runs use the DFT code's usual PAW data, as the ground state did."}, "notes": ["The parameters are for atoms at rest. Velocities are for the γ ray of 36.2 keV. The coupling is eQVzz, for the ground level's tabulated quadrupole moment Q of +860 mb (Stone, IAEA, INDC(NDS)-0833, 2021).", "The hyperfine field rests on the calculated magnetic order, leaves out its orbital and dipolar parts, which can be as large, and isn't given as a value. It has hardly been tested at this nucleus, and may be several times off.", "The isomer shift is against a source of ¹⁸⁹Ir, from the density at the nucleus by a straight line that is fitted to the measured shifts of 5 sites. So few sites, none of them in an alloy, make the known error itself unsure, and three of them are complex ions, which we calculated in salts of our own choice. We haven't compared this nucleus's calculated couplings with measured ones.", "Spin–orbit coupling is left out, which can move the gradients at and beside Os. In our tests it moved some heavy elements' by next to nothing, and Bi's in Bi₂Se₃ by over half.", "The gradients are those of the magnetic state, whose order, uneven filling of the orbitals or slight distortion can give a site a gradient or an asymmetry that the structure's symmetry forbids.", "The gradient at Os depends on how its open d shell is filled, which spin–orbit coupling, left out here, can change. In our tests on four salts of Fe with nearly degenerate d orbitals, the splittings were mostly 1.6 to 3 times too large.", "The remaining notes are on the crystal's structure and ground state.", "With spin–orbit coupling a gap in r²SCAN is usually too narrow, so it needn't be nearer the real one than the gap without.", "The magnetic orders were compared without spin–orbit coupling, which is strong on Os, and can change which is lowest.", "r²SCAN can choose the wrong magnetic order, or give one to a crystal that really has none."], "caution": "The crystal's structure or ground state is in some doubt; see the notes after the results.", "structure": {"cell": {"a": 5.711, "b": 6.254, "c": 10.01, "beta": 123.04}, "sites": [["K", "2a", 0, 0, 0], ["La", "4e", 0.2163, 0.0536, 0.7341], ["Os", "2d", 0.5, 0, 0.5], ["O", "4e", 0.1704, 0.153, 0.4632], ["O", "4e", 0.2562, 0.7458, 0.3981], ["O", "4e", 0.4259, 0.0951, 0.2919]], "relaxed_in": "r²SCAN", "starting_structure": "a guess, made by putting other elements into a known structure and scaling its cell"}, "values": {"sites": {"Os": {"isomer_shift_mm_per_s": -0.06, "quadrupole_coupling_mm_per_s": -5.32, "Vzz_1e21_V_per_m2": -7.47, "asymmetry": 0.34, "Vzz_axis": "towards a neighbouring O", "contact_hyperfine_field_T": null}}}, "ground_state": {"method": "r²SCAN", "program": "dft", "energy_above_hull_meV_per_atom": 39, "magnetic_order": "antiferromagnetic"}, "notes_on_the_results": {"notes": ["At Os the calculation gives a contact hyperfine field of size 104.3 T.", "By Löwdin's projections in the DFT code, Os's d orbitals hold 5.70 electrons, and dxy + dx²−y² − (dxz + dyz)/2 − dz² is 0.00, with z along the axis of Vzz. These counts move charge from anions to cations, so they compare only between sites with like neighbours, and to about 0.03 electron. A positive imbalance makes Vzz more positive, but uneven p orbitals, which aren't counted, often outweigh it.", "The remaining notes are on the crystal's structure and ground state.", "The crystal's relaxation moved far from the starting structure.", "The ground state's band edges weren't searched for again with spin–orbit coupling, so its gap with that may be too wide.", "Without a U, the gap in r²SCAN of a compound with moments on an open d shell can be several times too narrow."]}, "run_times": {"this_property": ["r²SCAN single point with electric field gradients (40 atoms, 72 k-points, spin-polarised): 61 s on 16 vCPUs (Intel Xeon).", "r²SCAN single point (40 atoms, 72 k-points, spin-polarised): 2.3 min on 16 vCPUs (Intel Xeon).", "Together these used 53 vCPU-minutes."]}}